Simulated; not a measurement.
{"formula": "Ca2PbPtO6", "space_group": "P2_1/c", "property": "Bader charges", "method": {"name": "r²SCAN, with Bader's analysis of the density", "program": "our DFT code", "known_error": "In our tests on over 100 crystals, our DFT code's and VASP's mean charges of an element differed by 0.01 e in the median, and by about 0.3 e at most, in perchlorates, where our DFT code's match a calculation with all the electrons."}, "notes": ["A Bader charge is not an oxidation state: in a salt it's usually smaller, and in an alloy it also counts how the atoms share the space.", "Our own script averages the atoms' charges, and gives any maximum of the density on a bond between two like atoms of a non-metal or metalloid to those atoms.", "The values leave out spin–orbit coupling.", "The remaining notes are on the crystal's structure and ground state.", "With spin–orbit coupling a gap in r²SCAN is usually too narrow, so it needn't be nearer the real one than the gap without."], "caution": "The crystal's structure or ground state is in some doubt; see the notes after the results.", "structure": {"cell": {"a": 5.532, "b": 5.774, "c": 9.579, "beta": 124.28}, "sites": [["Ca", "4e", 0.2724, 0.0647, 0.7517], ["Pb", "2a", 0, 0, 0], ["Pt", "2d", 0.5, 0, 0.5], ["O", "4e", 0.1422, 0.0491, 0.2623], ["O", "4e", 0.2662, 0.6901, 0.0622], ["O", "4e", 0.3825, 0.2071, 0.0634]], "relaxed_in": "r²SCAN", "starting_structure": "a calculated one from the Alexandria database"}, "values": {"mean_charges_e": {"Ca": 1.61, "Pb": 2.05, "Pt": 1.62, "O": -1.15}, "mean_basin_volumes_Å3": {"Ca": 11.5, "Pb": 13.9, "Pt": 12.5, "O": 12.8}}, "ground_state": {"method": "r²SCAN", "program": "our DFT code", "energy_above_hull_meV_per_atom": 33, "magnetic_order": "none"}, "notes_on_the_results": {"notes": ["The remaining notes are on the crystal's structure and ground state.", "In our tests on compounds of Rh, Ir, Pd, Pt or Au with oxygen or a halogen, so narrow a gap in r²SCAN was typically 45 to 65% narrower than HSE06's, which may itself be too wide."]}, "run_times": {"this_property": ["Our DFT code, r²SCAN single point with Bader charges (20 atoms, 150 k-points): 13 s on 16 vCPUs (Intel Xeon)."]}}